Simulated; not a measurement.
{"formula": "La4Ni3O10", "space_group": "Cmce", "property": "sound speeds, the Debye temperature, and rough estimates of the thermal conductivity", "method": {"name": "Christoffel's equation for sound, starting from the crystal as relaxed in LDA", "program": "dft", "run_in": "LDA", "by_quantity": ["Debye temperature, longitudinal speed of sound, transverse speed of sound: LDA, from the elastic constants"], "in_general": "The elastic constants, from strained cells in the ground state's own method, give the speeds and the Debye temperature. Cahill's model gives the conductivity of a glass, and Slack's formula a rough one for the crystal, with no scattering calculated and the anharmonicity guessed from Poisson's ratio. In our test on 51 measured crystals, with r²SCAN's elastic constants, Slack's was typically off by a factor of 2.6, either way. The ground state's own program gives the stresses. Our own scripts fit the elastic constants to them, and apply the published formulas."}, "caution": "Some of these results are doubtful; see the notes after them.", "structure": {"cell": {"a": 5.313, "b": 27.234, "c": 5.324}, "sites": [["La", "8f", 0, 0.0669, 0.5007], ["La", "8f", 0, 0.1978, 0.4966], ["Ni", "4a", 0, 0, 0], ["Ni", "8f", 0, 0.1397, 0.9994], ["O", "8e", 0.25, 0.0024, 0.25], ["O", "8e", 0.25, 0.1369, 0.25], ["O", "8e", 0.25, 0.3593, 0.25], ["O", "8f", 0, 0.0705, 0.9824], ["O", "8f", 0, 0.2151, 0.0109]], "relaxed_in": "LDA", "starting_structure": "a measured one from the Crystallography Open Database"}, "values": {"longitudinal_sound_speed_of_a_polycrystal_in_km/s": 6.21, "shear_sound_speed_of_a_polycrystal_in_km/s": 3.14, "Debye_mean_of_the_sound_speeds_in_km/s": 3.51, "highest_sound_speed_in_any_direction_in_km/s": 6.36, "lowest_sound_speed_in_any_direction_in_km/s": 2.75, "acoustic_impedance_of_a_polycrystal_in_MRayl": 47.7, "Debye_temperature_from_the_elastic_constants_in_K": 466, "least_lattice_thermal_conductivity_at_300_K_by_Cahill's_model_in_W/(m_K)": 1.15, "lattice_thermal_conductivity_at_300_K_by_Slack's_formula_in_W/(m_K)": null}, "notes_on_the_results": {"notes": ["Sound, from the elastic constants by the DFT code's LDA: in a polycrystal 6.21 km/s lengthwise and 3.14 in shear, from a bulk modulus of 195 GPa, a shear modulus of 75.7 GPa and a density of 7.69 g/cm³. Its acoustic impedance is 47.7 MRayl.", "The three waves' speeds in km/s are 6.36, 3.33 and 3.11 along a; 6.15, 3.31 and 3.11 along b; 5.84, 3.33 and 3.31 along c. Over all directions they range from 2.75 to 6.36.", "Debye temperature: 466 K, from a mean speed of 3.51 km/s, which is over the single crystal's directions and weights the slowest waves most.", "Cahill's model gives 1.15 W/(m K) at 300 K for the conductivity that its lattice would have as a glass, which is roughly the least that it could have.", "In LDA it is a metal, whose electrons carry and scatter heat, so Slack's estimate is left out.", "A strain moves atoms by up to 0.21 Å, so a constant may depend on the strain's size."]}, "run_times": {"this_calculation": ["LDA relaxation in a fixed cell for the elastic constants, 15 runs (34 atoms, 11×11×11 k-mesh): from 6.4 min (7 steps) to 33 min (8 steps) on 16 vCPUs, summing to 5.8 h.", "LDA single point for the elastic constants (34 atoms, 11×11×11 k-mesh): 94 s on 16 vCPUs (AMD EPYC).", "Together these used 92 vCPU-hours."]}}